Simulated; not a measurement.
{"formula": "ZrNbMn", "space_group": "Imma", "property": "relaxed structure and formation energy", "method": {"name": "r²SCAN", "program": "dft", "known_error": "On magnetic metals in our tests, it missed measured formation enthalpies by 0.08 eV per atom and volumes by 2% on average. Its competing phases and elements may have used any of our builds. Put on one zero, their energies agreed within 0.13 meV per atom in nine of ten, but about one magnetic run in fifty ended in another state."}, "notes": ["A learned potential took the relaxation's first steps, and DFT finished it. No distortion of lower symmetry was looked for, except any that an order of spins or orbitals brings, so the crystal may be unstable against one.", "The hull is built from a list of measured and predicted phases of these elements, in the same method. Most of those were relaxed by a learned potential and then loosely by DFT, which in a few left the potential's cell as it was.", "In our tests the cohesive energies of 22 transition metals missed by 0.4 eV per atom on average, and a compound carries its elements' errors in proportion.", "The states at the Fermi level are averaged over about 0.1 eV.", "The formation energy is relative to ω-Zr (lower in r²SCAN than its usual form), bcc Nb and antiferromagnetic δ-Mn (lower in r²SCAN than its usual form).", "Our list of phases has no other structure of this formula, so none was compared.", "r²SCAN can give a metal moments that are too large, or that the real one lacks, and can choose the wrong order.", "r²SCAN's large moments on Mn made several metals' volumes over 5% too large in our tests."], "caution": "Some of these results are doubtful; see the notes after them.", "structure": {"cell": {"a": 5.295, "b": 5.357, "c": 7.743}, "sites": [["Zr", "4e", 0, 0.25, 0.6232], ["Nb", "4a", 0, 0, 0], ["Mn", "4c", 0.25, 0.25, 0.25]], "relaxed_in": "r²SCAN", "before_relaxation": {"source": "a calculated one from the Alexandria database", "space_group": "Imma", "cell": {"a": 5.288, "b": 5.559, "c": 7.108}, "sites": [["Zr", "4e", 0, 0.25, 0.6146], ["Nb", "4a", 0, 0, 0], ["Mn", "4c", 0.25, 0.25, 0.25]]}}, "values": {"formation_energy_eV_per_atom": -0.042, "energy_above_hull_meV_per_atom": 44, "cohesive_energy_eV_per_atom": 5.16, "band_gap_eV": 0.0, "states_at_fermi_level_per_eV_per_atom": 0.62, "unenhanced_sommerfeld_coefficient_mJ_per_K2_per_mol_of_atoms": 1.47, "density_g_per_cm3": 7.23, "volume_Å3_per_atom": 18.3, "magnetic_order": "antiferromagnetic", "kind_of_order_is_decided_in_this_method": true, "net_moment_μB_per_formula_unit": 0.0, "dimensions_of_bonding": 3, "is_polar": false, "nearest_neighbours_Å": {"Mn–Mn": 2.65, "Nb–Nb": 2.68, "Zr–Nb": 3.12}, "neighbours": {"Zr": "6 Nb (4 at 3.12 and 2 at 3.21 Å), 6 Mn (4 at 3.14 and 2 at 3.18 Å) and 4 Zr (2 at 3.29 and 2 at 3.30 Å)", "Nb": "2 Nb at 2.68 Å, 4 Mn at 2.70 Å and 6 Zr (4 at 3.12 and 2 at 3.21 Å) [icosahedron]", "Mn": "2 Mn at 2.65 Å, 4 Nb at 2.70 Å and 6 Zr (4 at 3.14 and 2 at 3.18 Å) [icosahedron]"}, "lowest_mixture_of_other_formulas": [{"formula": "ZrMn2", "space_group": "P6_3/mmc", "share_of_atoms": 0.5, "formation_energy_eV_per_atom": -0.171, "structure_is_from": "the Materials Project"}, {"formula": "Nb", "share_of_atoms": 0.333}, {"formula": "Zr", "share_of_atoms": 0.167}], "energy_above_that_mixture_meV_per_atom": 44}, "notes_on_the_results": {"notes": ["Against the structure on which the magnetic orders were first compared, the lowest one's relaxation strains the crystal by up to 3.6%."]}, "run_times": {"relaxation_and_ground_state": ["The learned potential PET-OMat, first guess at the structure, which DFT may not use (6 atoms): 11 s on 4 vCPUs (AMD EPYC).", "r²SCAN single point, 4 runs (6 atoms, spin-polarised): from 14 s (96 k-points) to 50 s (384 k-points, light settings) on 4 vCPUs, summing to 1.9 min.", "r²SCAN relaxation, 3 runs (spin-polarised): from 14 s (6 atoms, 7×7×7 k-mesh, 8 steps) to 36 s (12 atoms, 200 k-points, 6 steps) on 16 vCPUs, summing to 76 s.", "r²SCAN single point, 10 runs (light settings): from 8 s (6 atoms, 300 k-points) to 34 s (12 atoms, 192 k-points, spin-polarised) on 4 vCPUs, summing to 3.3 min.", "r²SCAN single point, 11 runs (spin-polarised): from 11 s (12 atoms, 192 k-points, light settings) to 29 s (24 atoms, 96 k-points, light settings) on 16 vCPUs, summing to 3.3 min.", "r²SCAN single point with band energies (12 atoms, 392 k-points, bands at 205 k-points, spin-polarised): 33 s on 16 vCPUs (AMD EPYC).", "Together these used 1.7 vCPU-hours."]}}